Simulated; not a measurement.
{"formula": "Cs3Pu2ZrSe6", "space_group": "C2/m", "property": "relaxed structure and formation energy", "method": {"name": "r²SCAN+rVV10", "program": "dft", "known_error": "On compounds of Pa to Cm in our tests, with or without rVV10, it missed over 50 measured formation enthalpies by 0.07 to 0.08 eV per atom and 147 volumes by 2.2% on average."}, "notes": ["A learned potential took the relaxation's first steps, and DFT finished it. No distortion of lower symmetry was looked for, except any that an order of spins or orbitals brings, so the crystal may be unstable against one.", "The values with spin–orbit coupling rest on a further run, with no atom moved and the spins started along c. All the others leave it out. With Pa to Cm we haven't tested the coupling's effect on the formation energy against measurement, and it can differ much between functionals and between programs.", "The hull is built from a list of measured and predicted phases of these elements, in the same method. Most of those were relaxed by a learned potential and then loosely by DFT, which in a few left the potential's cell as it was.", "In our tests the cohesive energies of 22 transition metals missed by 0.4 eV per atom on average, and a compound carries its elements' errors in proportion.", "In our tests the cohesive energies of Th to Cm missed by up to 1 eV per atom.", "The density takes Pu's mass number as 244.", "The states at the Fermi level are averaged over about 0.1 eV.", "A label such as Cs1 counts that element's sites, in the structure's order.", "The formation energy is relative to bcc Cs, distorted δ-Pu (not its usual form, antiferromagnetic in r²SCAN+rVV10, unlike the real metal), ω-Zr (lower in r²SCAN+rVV10 than its usual form) and trigonal Se.", "Our list of phases has no other structure of this formula, so none was compared.", "A partly filled 5f shell has several states in r²SCAN, and a calculation can end in one that is up to 0.1 eV per atom above the lowest, with another gap and another ranking of the magnetic orders. In our tests, r²SCAN's volumes for metals with moments on plutonium ran from 6% too small to 10% too large.", "The moments on plutonium are the spins alone, without the orbital moment, which opposes the spin and is usually as large or larger. The real moments on plutonium, and their order, may be quite different, and in many such metals they vanish. With five 5f electrons plutonium's real moment is about 1 μB at most, and with six it is zero, so a larger spin here doesn't mean a larger real moment.", "Plutonium has no stable isotope, so this crystal is radioactive.", "DFT can miss strong correlation in the 5f bands of plutonium, so the real states at the Fermi level may be quite different.", "r²SCAN+rVV10 can give a metal moments that are too large, or that the real one lacks, and can choose the wrong order."], "caution": "Some of these results are doubtful; see the notes after them.", "structure": {"cell": {"a": 7.267, "b": 12.726, "c": 8.646, "beta": 106.55}, "sites": [["Cs", "2a", 0, 0, 0], ["Cs", "4g", 0, 0.3283, 0], ["Pu", "4h", 0, 0.1659, 0.5], ["Zr", "2d", 0, 0.5, 0.5], ["Se", "4i", 0.2483, 0, 0.6887], ["Se", "8j", 0.2179, 0.3441, 0.6857]], "relaxed_in": "r²SCAN+rVV10", "before_relaxation": {"source": "a calculated one from the Alexandria database", "space_group": "C2/m", "cell": {"a": 7.341, "b": 12.713, "c": 8.71, "beta": 106.33}, "sites": [["Cs", "2a", 0, 0, 0], ["Cs", "4g", 0, 0.3305, 0], ["Pu", "4h", 0, 0.1664, 0.5], ["Zr", "2d", 0, 0.5, 0.5], ["Se", "4i", 0.2458, 0, 0.6852], ["Se", "8j", 0.2194, 0.3419, 0.6839]]}}, "values": {"formation_energy_eV_per_atom": -1.737, "energy_above_hull_meV_per_atom": 28, "cohesive_energy_eV_per_atom": 4.4, "band_gap_eV": 0.0, "states_at_fermi_level_per_eV_per_atom": 0.51, "unenhanced_sommerfeld_coefficient_mJ_per_K2_per_mol_of_atoms": 1.21, "density_g_per_cm3": 6.29, "volume_Å3_per_atom": 31.94, "magnetic_order": "ferromagnetic", "kind_of_order_is_decided_in_this_method": false, "net_moment_μB_per_formula_unit": 11.0, "formation_energy_with_spin_orbit_eV_per_atom": -1.718, "band_gap_with_spin_orbit_eV": 0.0, "states_at_fermi_level_with_spin_orbit_per_eV_per_atom": 0.48, "dimensions_of_bonding": 3, "is_polar": false, "nearest_neighbours_Å": {"Zr–Se": 2.75, "Pu–Se": 2.94, "Cs–Se": 3.51}, "neighbours": {"Cs1": "6 Se (4 at 3.51 and 2 at 3.64 Å)", "Cs2": "6 Se (2 at 3.52, 2 at 3.54 and 2 at 3.64 Å)", "Pu": "6 Se (2 at 2.94, 2 at 2.95 and 2 at 2.96 Å) [PuSe₆ octahedron, angles 80 to 96°]", "Zr": "6 Se (4 at 2.75 and 2 at 2.78 Å) [ZrSe₆ octahedron]", "Se1": "1 Zr at 2.78 Å, 2 Pu at 2.95 Å and 3 Cs (2 at 3.54 and 1 at 3.64 Å)", "Se2": "1 Zr at 2.75 Å, 2 Pu at 2.94 and 2.96 Å and 3 Cs (1 at 3.51, 1 at 3.52 and 1 at 3.64 Å)"}, "lowest_mixture_of_other_formulas": [{"formula": "CsPuSe2", "space_group": "P6_3/mmc", "share_of_atoms": 0.667, "formation_energy_eV_per_atom": -1.832, "structure_is_from": "Alexandria"}, {"formula": "Cs2ZrSe3", "space_group": "Cmcm", "share_of_atoms": 0.25, "formation_energy_eV_per_atom": -1.641, "structure_is_from": "the Materials Project"}, {"formula": "ZrSe", "space_group": "P-6m2", "share_of_atoms": 0.083, "formation_energy_eV_per_atom": -1.592, "structure_is_from": "the Materials Project"}], "energy_above_that_mixture_meV_per_atom": 28}, "notes_on_the_results": {"notes": ["Through its 6 Se, Pu shares edges with 3 Pu and 3 Zr. Through its 6 Se, Zr shares edges with 6 Pu. That count leaves out Cs.", "The magnetic order is undecided, since the lowest states are too close to rank with confidence."]}, "run_times": {"relaxation_and_ground_state": ["The learned potential PET-OMat, first guess at the structure, which DFT may not use (12 atoms): 9 s on 4 vCPUs (AMD EPYC).", "r²SCAN+rVV10 single point (12 atoms, 30 k-points, spin-polarised): 9.5 min on 4 vCPUs (Intel Xeon).", "r²SCAN+rVV10 single point, 17 runs (spin-polarised): from 68 s to 34 min (both of those: 24 atoms, 72 k-points, light settings) on 16 vCPUs, summing to 2.0 h.", "r²SCAN+rVV10 relaxation (12 atoms, 100 k-points, spin-polarised, 5 steps): 4.9 min on 16 vCPUs (Intel Xeon).", "r²SCAN+rVV10 single point with band energies, 3 runs (12 atoms, 240 k-points, spin-polarised): from 3.7 min (bands at 196 k-points) to 4.3 min (bands at 21 k-points) on 16 vCPUs (Intel Xeon), summing to 12 min.", "r²SCAN+rVV10 single point with density of states (12 atoms, 48 k-points, 384-point k-mesh for the density of states, spin-polarised): 1.9 min on 16 vCPUs (Intel Xeon).", "r²SCAN+rVV10+SOC single point with density of states (12 atoms, 48 k-points, 384-point k-mesh for the density of states): 6.8 min on 16 vCPUs (AMD EPYC).", "Together these used 39 vCPU-hours."]}}